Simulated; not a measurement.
{"formula": "Na2Ti2As2O", "space_group": "I4/mmm", "property": "relaxed structure and ground state", "method": {"name": "PBE0", "program": "dft", "in_general": "The crystal is relaxed with density functional theory in a plane-wave PAW code, using PBE0, a hybrid functional with a quarter of exact exchange, with spin. DFT starts from a learned potential's guess (PET-MAD or PET-OMat) where that lies near the starting structure, and from the starting structure too where the guess goes far. A few collinear magnetic orders are tried wherever a moment survives, and the relaxation keeps the starting symmetry unless such an order lowers it. All this is at 0 K, for perfectly ordered crystals, without zero-point energy, spin–orbit coupling, a Hubbard U or long-range dispersion forces. Here r²SCAN relaxes each crystal first and searches its magnetic orders. PBE0 then relaxes it again on a coarser k-mesh, and its energy is corrected to the usual mesh by the change that r²SCAN shows between the two. In HSE06, where we tested it, that leaves an error of about 2 meV per atom in an insulator, and up to 20 in a metal. Where both functionals give a crystal no moments and a gap of over 0.15 eV, and r²SCAN shows that the coarser mesh displaces its structure, that is corrected in the same way."}, "caution": "Some of these results are doubtful; see the notes after them.", "values": {"volume_Å3_per_atom": 17.95, "density_g_per_cm3": 4.07, "band_gap_eV": 0.96, "least_direct_gap_eV": 1.16, "magnetic_order": "antiferromagnetic", "net_spin_moment_μB_per_formula_unit": 0.0, "largest_atomic_spin_moment_μB": 0.57}, "structure": {"cell": {"a": 4.058, "c": 15.261}, "sites": [["Na", "4e", 0, 0, 0.1819], ["Ti", "4c", 0, 0.5, 0], ["As", "4e", 0, 0, 0.3826], ["O", "2a", 0, 0, 0]], "relaxed_in": "PBE0", "starting_structure": "a calculated one from the Materials Project", "before_relaxation": {"space_group": "I4/mmm", "cell": {"a": 4.07, "c": 15.477}, "sites": [["Na", "4e", 0, 0, 0.182], ["Ti", "4c", 0, 0.5, 0], ["As", "4e", 0, 0, 0.3825], ["O", "2a", 0, 0, 0]]}}, "notes_on_the_results": {"notes": ["Relaxed Na₂Ti₂As₂O: space group I4/mmm, 7 atoms in the primitive cell, 17.95 Å³ per atom, 4.07 g/cm³", "Neighbours: Na has 1 O at 2.78 Å and 5 As (4 at 3.03 and 1 at 3.06 Å) [NaOAs₅ octahedron, angles 71 to 109°]. Ti has 2 O at 2.03 Å (180° apart), 4 As at 2.71 Å and 4 Ti at 2.87 Å [TiO₂As₄ octahedron, angles 83 to 97°]. As has 4 Ti at 2.71 Å and 5 Na (4 at 3.03 and 1 at 3.06 Å). O has 4 Ti at 2.03 Å and 2 Na at 2.78 Å. The shortest Na–Ti distance is 3.44 Å and Na–Na 3.54 Å.", "Formation energy: −1.384 eV per atom, from bcc Na (space group Im-3m), ω-Ti (space group P6/mmm; PBE0 puts this form 12 meV per atom lower than hcp Ti), grey As (space group R-3m) and O₂ molecules.", "Magnetism: undecided, since PBE0 can't rank its best parallel and opposed orders. The results here are for the one that is antiferromagnetic, with no net moment. Spins are opposed in half of the Ti–Ti pairs at 2.87 Å and in half at 4.06 Å. The pairs that O bridges at over 140° are Ti–O–Ti at 4.06 Å (180°), all opposed. The moments within atomic spheres, whose radii are about 0.4 of each atom's shortest bond and so grow with it, are Ti ±0.57; As ±0.07 and 0.00 μB. r²SCAN searched the magnetic orders from nine collinear starts, and its best with opposed spins was then relaxed in PBE0, as were parallel spins. In PBE0 it lies 29 meV per Ti below them, which is too little to rank them. The order that can't be ranked against this one has a net moment. Only one of the two has a gap, so they may differ in the state of their orbitals and not just in the coupling of their spins. Their moments differ in size, with 0.71 μB on an atom of Ti for parallel spins and 0.57 for opposed, so they may differ in their spin state too. So that difference isn't given as the energy between orders. In r²SCAN itself, the best order with opposed spins lies 20 meV per Ti below parallel spins. The parallel state has little or no gap there.", "This order shifts atoms by up to 0.05 Å, which is averaged out in the structure above.", "r²SCAN had relaxed the crystal to 17.96 Å³ per atom.", "Band gap (PBE0): 0.96 eV, indirect. The least direct gap is 1.16 eV. That is in the zone of the magnetic cell, which is 4 times as large as the crystal's primitive cell and folds its bands. On this structure r²SCAN's gap is 0.24 eV, and its least direct gap is 0.37 eV."]}, "run_times": {"this_calculation": ["The learned potential PET-MAD, first guess at the structure, which DFT may not use (7 atoms): 23 s on 4 vCPUs (AMD EPYC).", "r²SCAN single point, 14 runs: from 4 s (7 atoms, 64 k-points, spin-polarised) to 26 s (7 atoms, 800 k-points, spin-polarised) on 4 vCPUs, summing to 3.0 min.", "r²SCAN single point, 9 runs (spin-polarised): from 6 s (14 atoms, 144 k-points, light settings) to 31 s (28 atoms, 72 k-points, light settings) on 16 vCPUs, summing to 2.2 min.", "r²SCAN relaxation (7 atoms, 400 k-points, spin-polarised, 5 steps): 20 s on 4 vCPUs (Intel Xeon 6975P-C).", "r²SCAN relaxation, 2 runs (spin-polarised): 18 s (7 atoms, 800 k-points, 4 steps) and 1.7 min (28 atoms, 100 k-points, 5 steps) on 16 vCPUs.", "r²SCAN relaxation (14 atoms, 392 k-points, spin-polarised, 4 steps): 4 s on one H100 GPU.", "PBE0 single point (28 atoms, 18 k-points, spin-polarised): 45 s on 32 vCPUs (AMD EPYC).", "PBE0 single point (28 atoms, 18 k-points, spin-polarised): 62 s on 16 vCPUs (Intel Xeon).", "PBEsol+U single point, 6 runs (spin-polarised): from 6 s (7 atoms, 25 k-points) to 20 s (28 atoms, 9 k-points) on 4 vCPUs, summing to 70 s.", "PBEsol+U search for the lowest filling of the orbitals, 3 runs (spin-polarised, light settings): from 14 s (7 atoms, 25 k-points) to 12 min (28 atoms, 9 k-points) on 4 vCPUs (Intel Xeon), summing to 17 min.", "PBE0 single point, 2 runs (28 atoms, 18 k-points, spin-polarised): 7.0 to 7.9 min each on 32 vCPUs.", "PBE0 single point, 2 runs (7 atoms, 72 k-points, spin-polarised): 49 to 77 s each on 16 vCPUs.", "PBE0 relaxation (28 atoms, 18 k-points, spin-polarised, 6 steps): 6.2 min on 32 vCPUs (AMD EPYC).", "PBE0 relaxation (7 atoms, 72 k-points, spin-polarised, 5 steps): 3.0 min on 16 vCPUs (Intel Xeon).", "r²SCAN single point with band energies, 3 runs (28 atoms, 100 k-points, spin-polarised): from 23 s (bands at 30 k-points) to 41 s (bands at 108 k-points) on 16 vCPUs (AMD EPYC), summing to 92 s.", "PBE0 single point with band energies (28 atoms, 18 k-points, bands at 7 k-points, spin-polarised): 1.9 min on 32 vCPUs (AMD EPYC).", "Together these used 17 vCPU-hours and 4 s of an H100."]}}